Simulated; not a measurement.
{"formula": "TaVMoFe", "space_group": "F-43m", "property": "orbital make-up of the electronic states", "method": {"name": "r²SCAN, with Löwdin's projections of the states", "program": "our DFT code", "known_error": "In our tests on 61 crystals, our DFT code and VASP agreed within 0.05 eV on a centre and 1 point on a share nine times in ten, but another choice of orbitals often changes a share by 10 to 60% of itself, and typically moves a centre by 0.1 eV, or by 0.3 for an early metal's d and 0.7 for a metal's p."}, "notes": ["Our DFT code projects the states on free atoms' orbitals, made orthogonal by Löwdin's method, and our own script averages over energy, so counts and shares are approximate.", "A shell's centre is the mean energy of the middle 80% of its filled states, over all its element's atoms, and its marks are the means around their 10% and 90% points. Its count includes its share of the bonds, so a formally empty shell has one too.", "Energies are from the Fermi level, and states are counted down to −12 eV, or −17 for Ta 5d, V 3d and Mo 4d. A shell may have gaps between its marks, so its centre is a mean and needn't be a level. Weight in a distant band can pull a mark far out, and the centre too.", "Densities of states are of both spins, and are converged to about 5%, except beside narrow peaks and in dips. Those at the Fermi level are averaged over about 0.1 eV, so beside a steep edge they take in its tail.", "The rest of the states lies in shells that aren't named, such as most elements' outer s, or in no orbital, as between the atoms. Most metals' empty p shells aren't projected on, so their neighbours' counts and shares take in part of that weight.", "These states are calculated without spin–orbit coupling, which would split Ta 5d.", "The remaining notes are on the crystal's structure and ground state.", "r²SCAN puts the magnetic metals Cr, Fe and Co too low in energy beside many of their compounds, so one that has been made can seem unstable, most of all where that element is among its competing phases.", "r²SCAN can give a metal moments that are too large, or that the real one lacks, and can choose the wrong order."], "structure": {"cell": {"a": 6.161}, "sites": [["Ta", "4a", 0, 0, 0], ["V", "4b", 0.5, 0.5, 0.5], ["Mo", "4c", 0.25, 0.25, 0.25], ["Fe", "4d", 0.75, 0.75, 0.75]], "relaxed_in": "r²SCAN", "starting_structure": "a calculated one from the Alexandria database"}, "values": {"filled_shells": {"Ta 5d": {"electrons_per_atom": 4.0, "centre_eV": -2.6, "lower_mark_eV": -4.4, "upper_mark_eV": -0.8}, "V 3d": {"electrons_per_atom": 3.8, "centre_eV": -2.02, "lower_mark_eV": -4.0, "upper_mark_eV": -0.7}, "Mo 4d": {"electrons_per_atom": 5.5, "centre_eV": -2.43, "lower_mark_eV": -4.4, "upper_mark_eV": -1.0}, "Fe 3d": {"electrons_per_atom": 6.7, "centre_eV": -2.56, "lower_mark_eV": -4.0, "upper_mark_eV": -0.8}}, "states_at_the_fermi_level_per_eV_per_atom": 0.57, "mean_states_per_eV_per_atom_in_ranges_from_the_fermi_level": {"−1.5 to 0 eV": 1.03, "−0.3 to 0 eV": 0.52, "0 to 0.3 eV": 0.68, "0 to 1.5 eV": 1.06}, "shares_at_the_fermi_level_percent": {"V 3d": 27, "Fe 3d": 26, "Ta 5d": 19, "Mo 4d": 14, "the rest": 14}, "states_at_the_fermi_level_per_eV_per_atom_of_its_element": {"Ta 5d": 0.42, "V 3d": 0.61, "Mo 4d": 0.33, "Fe 3d": 0.6}}, "ground_state": {"method": "r²SCAN", "program": "our DFT code", "energy_above_hull_meV_per_atom": 131, "magnetic_order": "ferrimagnetic"}, "notes_on_the_results": {"notes": ["Within 1.5 eV of the Fermi level the density of states, per eV and atom and averaged over about 0.1 eV, is highest (1.98) at +1.40 eV. Within 1.5 eV of the Fermi level it is lowest (0.53) at −0.15 eV."]}, "run_times": {"this_property": ["Our DFT code, r²SCAN single point with density of states (4 atoms, 10×10×10 k-mesh, 18×18×18 k-mesh for the density of states, spin-polarised): 75 s on 4 vCPUs (Intel Xeon)."]}}